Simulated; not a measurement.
{"formula": "Cu2CdSiTeS3", "space_group": "Cm", "property": "electric field gradients and quadrupole couplings", "method": {"name": "r²SCAN", "program": "dft", "known_error": "In our tests on 74 crystals, 83 quadrupole couplings of various elements lay typically 10% from the measured ones, and within 25% four times in five, though small ones can be far off."}, "notes": ["The gradients are for atoms at rest. Vzz is the tensor's principal value of largest size. A coupling is the size of eQVzz/h, for the isotope's tabulated quadrupole moment Q (Stone, IAEA, INDC(NDS)-0833, 2021). A site's number counts its element's sites in the structure's order.", "Spin–orbit coupling is left out, which can move the gradients at and beside Te. In our tests it moved some heavy elements' by next to nothing, and Bi's in Bi₂Se₃ by over half.", "The remaining notes are on the crystal's structure and ground state.", "r²SCAN puts Cu's and Ag's filled d levels too high, so such a compound's gap is typically 0.6 to 1.1 eV too narrow, and can close."], "structure": {"cell": {"a": 7.997, "b": 7.938, "c": 6.551, "beta": 125.76}, "sites": [["Cu", "4b", 0, 0.2243, 0], ["Cd", "2a", 0.4897, 0, 0.4568], ["Si", "2a", 0.9613, 0, 0.4619], ["Te", "2a", 0.3454, 0, 0.7517], ["S", "2a", 0.8821, 0, 0.7249], ["S", "4b", 0.3495, 0.2834, 0.2149]], "relaxed_in": "r²SCAN", "starting_structure": "a calculated one from the Open Quantum Materials Database"}, "values": {"sites": {"Cu": {"Vzz_1e21_V_per_m2": 1.7, "asymmetry": 0.22, "Vzz_axis": "towards a neighbouring Te", "isotope": "63Cu", "quadrupole_coupling_size_MHz": 9.03, "highest_NQR_line_MHz": 4.55}, "Cd": {"Vzz_1e21_V_per_m2": 6.77, "asymmetry": 0.37}, "Si": {"Vzz_1e21_V_per_m2": -0.28, "asymmetry": 0.67}, "Te": {"Vzz_1e21_V_per_m2": 37.4, "asymmetry": 0.51}, "S1": {"Vzz_1e21_V_per_m2": 9.01, "asymmetry": 0.7, "isotope": "33S", "quadrupole_coupling_size_MHz": 15.1, "highest_NQR_line_MHz": 8.16}, "S2": {"Vzz_1e21_V_per_m2": 9.63, "asymmetry": 0.1, "isotope": "33S", "quadrupole_coupling_size_MHz": 16.2, "highest_NQR_line_MHz": 8.09}}}, "ground_state": {"method": "r²SCAN", "program": "dft", "energy_above_hull_meV_per_atom": 58, "magnetic_order": "none"}, "notes_on_the_results": {"notes": ["By Löwdin's projections, Cu's d orbitals hold 9.83 electrons, and dxy + dx²−y² − (dxz + dyz)/2 − dz² is −0.01, with z along the axis of Vzz. These counts move charge from anions to cations, so they compare only between sites with like neighbours, and to about 0.03 electron. A positive imbalance makes Vzz more positive, but uneven p orbitals, which aren't counted, often outweigh it."]}, "run_times": {"this_property": ["r²SCAN single point with electric field gradients (8 atoms, 245 k-points): 26 s on 4 vCPUs (AMD EPYC).", "r²SCAN single point (8 atoms, 245 k-points): 31 s on 4 vCPUs (AMD EPYC).", "Together these used 3.8 vCPU-minutes."]}}